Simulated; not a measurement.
{"formula": "NbCoRuGa", "space_group": "F-43m", "property": "altermagnetism and spin splitting", "method": {"name": "r²SCAN", "program": "dft", "known_error": "Its classing of a given order agreed with a second analysis for all 137 antiferromagnets in our tests, so it is as sure as the calculated order and structure."}, "notes": ["The remaining notes are on the crystal's structure and ground state.", "r²SCAN puts the magnetic metals Cr, Fe and Co too low in energy beside many of their compounds, so one that has been made can seem unstable, most of all where that element is among its competing phases.", "r²SCAN can give a metal moments that are too large, or that the real one lacks, and can choose the wrong order."], "values": {"is_altermagnet": false, "largest_spin_moment_within_a_sphere_μB": 1.46}, "structure": {"cell": {"a": 6.075}, "sites": [["Nb", "4a", 0, 0, 0], ["Co", "4c", 0.25, 0.25, 0.25], ["Ru", "4d", 0.75, 0.75, 0.75], ["Ga", "4b", 0.5, 0.5, 0.5]], "relaxed_in": "r²SCAN", "starting_structure": "a calculated one from the Open Quantum Materials Database"}, "ground_state": {"method": "r²SCAN", "program": "dft", "energy_above_hull_meV_per_atom": 67, "magnetic_order": "antiferromagnetic"}, "notes_on_the_results": {"notes": ["In the calculated order, spins are opposed in 2/3 of the Co–Co pairs at 4.30 Å and in none at 6.08 Å. The real crystal's pattern can be another.", "It isn't an altermagnet, since a translation takes one spin's atoms to the other's, which makes the two spins' bands the same at every k-point. None of the orders that were searched is one."]}}